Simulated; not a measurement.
{"formula": "C12H6Li2O4", "space_group": "P2_1/c", "property": "electronic permittivity and Born charges", "method": {"name": "HSE06 perturbation theory, with the ions held, on the structure from r²SCAN+rVV10", "program": "dft", "known_error": "In our tests of HSE06 on 19 crystals without moments, the electronic permittivity was typically 2% from the measured one, and at worst 35% too low, but no tested crystal was molecular or hydrogen-bonded."}, "notes": ["The indices and the reflectance, at normal incidence, hold well below the gap and above the vibrations, and the polarisability is by Clausius and Mossotti's relation. A single permittivity is a mean over directions, and the single index and the reflectance follow from the mean electronic permittivity. The principal indices are listed lowest first, and the birefringence is their spread.", "Tensors have x along a and y in the plane of a and b, and a Born tensor is that of the atom at its site's listed position, with a row for each direction of the field. An element's sites are numbered in the structure's order.", "The structure's stability wasn't tested in HSE06.", "The remaining notes are on the crystal's structure and ground state.", "The gap in r²SCAN+rVV10 is typically 20 to 30% too narrow, by our tests."], "caution": "The crystal's structure or ground state is in some doubt; see the notes after the results.", "values": {"electronic_permittivity": 3.09, "refractive_index": 1.76, "principal_refractive_indices": [1.535, 1.743, 1.97], "birefringence": 0.435, "reflectance_below_the_gap": 0.076, "electronic_polarisability_Å3_per_formula_unit": 21.9, "electronic_permittivity_tensor": [[3.69, 0, -0.51], [0, 3.04, 0], [-0.51, 0, 2.55]], "born_charges_e": [{"site": "Li", "mean": 1.3, "tensor": [[1.59, 0.09, 0.03], [-0.13, 1.24, 0.02], [-0.16, -0.16, 1.06]]}, {"site": "H1", "mean": 0.13, "tensor": [[0.12, -0.05, 0.07], [-0.05, 0.12, 0.09], [0.08, 0.05, 0.14]]}, {"site": "H2", "mean": 0.14, "tensor": [[0.15, -0.04, -0.03], [-0.04, 0.08, -0.1], [0, -0.06, 0.18]]}, {"site": "H3", "mean": 0.12, "tensor": [[0, 0.01, -0.01], [0.05, 0.1, 0.06], [0.06, -0.04, 0.26]]}, {"site": "C1", "mean": 2.18, "tensor": [[3.3, -0.39, -0.74], [-0.16, 2.23, -0.68], [-0.85, -0.64, 1.01]]}, {"site": "C2", "mean": -0.34, "tensor": [[-0.93, 0.15, 0.23], [0.03, 0.04, -0.1], [0.3, -0.13, -0.12]]}, {"site": "C3", "mean": -0.11, "tensor": [[-0.03, 0.19, 0.08], [-0.23, -0.13, 0.14], [-0.17, -0.04, -0.17]]}, {"site": "C4", "mean": -0.04, "tensor": [[0.06, 0.14, -0.07], [-0.26, -0.03, -0.01], [0.03, -0.13, -0.14]]}, {"site": "C5", "mean": -0.15, "tensor": [[-0.22, 0.05, 0.01], [-0.24, -0.04, -0.09], [0.12, -0.13, -0.2]]}, {"site": "C6", "mean": -0.01, "tensor": [[0.04, 0.09, -0.07], [0.29, -0.11, -0.02], [-0.17, 0.05, 0.03]]}, {"site": "O1", "mean": -1.62, "tensor": [[-2.29, 0.54, 0.66], [0.51, -1.41, -0.4], [0.72, -0.37, -1.17]]}, {"site": "O2", "mean": -1.59, "tensor": [[-1.79, -0.69, -0.18], [-0.61, -2.09, -0.21], [0.05, -0.33, -0.89]]}]}, "structure": {"cell": {"a": 10.192, "b": 5.347, "c": 8.355, "beta": 100.76}, "sites": [["Li", "4e", 0.014, 0.1144, 0.147], ["H", "4e", 0.2732, 0.1774, 0.208], ["H", "4e", 0.2979, 0.6449, 0.4416], ["H", "4e", 0.497, 0.0545, 0.1673], ["C", "4e", 0.1401, 0.611, 0.1127], ["C", "4e", 0.2713, 0.5258, 0.0759], ["C", "4e", 0.3281, 0.2032, 0.6391], ["C", "4e", 0.3415, 0.6792, 0.9892], ["C", "4e", 0.4533, 0.2288, 0.1177], ["C", "4e", 0.4711, 0.6146, 0.9668], ["O", "4e", 0.0776, 0.0351, 0.6913], ["O", "4e", 0.1005, 0.6716, 0.5683]], "relaxed_in": "r²SCAN+rVV10", "starting_structure": "a measured one from the Crystallography Open Database"}, "ground_state": {"method": "r²SCAN+rVV10", "program": "dft", "energy_above_hull_meV_per_atom": 140, "magnetic_order": "none"}, "notes_on_the_results": {"notes": ["The remaining notes are on the crystal's structure and ground state.", "Its volume ends 5% smaller than in the measured structure from which it began."]}, "run_times": {"this_property": ["HSE06 single point (48 atoms, 12 k-points): 27 s on 16 vCPUs (Intel Xeon).", "HSE06 DFPT permittivity and Born charges with their ground state (48 atoms, 12 k-points, further k-points of its own for the field's response): 98 s on 32 vCPUs (Intel Xeon).", "Together these used 59 vCPU-minutes."]}}